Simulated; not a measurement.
{"formula": "Cs2BeSiS4", "space_group": "Fddd", "property": "band gap", "method": {"name": "HSE06, without phonons or spin–orbit coupling, but for the values that name the coupling", "program": "dft", "known_error": "In our tests on crystals other than halides to which it gave 4 to 6 eV, HSE06 missed 14 measured band gaps by 0.4 eV on average, nearly always too narrow, and 28 edges of absorption by as much, either way."}, "notes": ["HSE06's band edges were sought on its k-mesh, at points where the ground state's bands lie at or near their edges, and where its own levels pointed to a narrower gap. So a place that symmetry doesn't fix is usually taken from those bands, and is only rough.", "Coordinates of k are in the reciprocal axes of the conventional cell."], "structure": {"origin_choice": 2, "cell": {"a": 5.476, "b": 13.379, "c": 24.39}, "sites": [["Cs", "16g", 0.125, 0.125, 0.3013], ["Be", "8a", 0.125, 0.125, 0.125], ["Si", "8b", 0.125, 0.125, 0.625], ["S", "32h", 0.1236, 0.2891, 0.8277]], "relaxed_in": "r²SCAN+rVV10", "starting_structure": "a calculated one from the Alexandria database"}, "values": {"band_gap_eV": 4.42, "gap_type": "indirect", "valence_top_at": "Γ", "conduction_bottom_at": "near k = (0.37, 1, 1)", "least_direct_gap_eV": 4.66, "least_direct_gap_at": "Γ", "band_gap_with_spin_orbit_eV": 4.42}, "ground_state": {"method": "r²SCAN+rVV10", "program": "dft", "energy_above_hull_meV_per_atom": 8, "band_gap_eV": 3.75, "magnetic_order": "none"}, "notes_on_the_results": {"notes": ["Spin–orbit coupling doesn't change the gap in r²SCAN on this structure, and so is taken not to change HSE06's.", "The remaining notes are on the crystal's structure and ground state.", "The crystal lies 8 meV per atom above another structure of this formula, one from our own calculations in space group Fddd too but with its atoms arranged differently."]}, "run_times": {"this_property": ["HSE06 single point with band energies (16 atoms, 15 k-points, bands at 7 k-points): 36 s on 16 vCPUs (Intel Xeon).", "r²SCAN single point, 2 runs (16 atoms): 19 s (20 k-points) and 36 s (80 k-points) on 4 vCPUs (Intel Xeon).", "r²SCAN single point with band energies (16 atoms, 20 k-points, bands at 64 k-points): 9 s on 16 vCPUs (Intel Xeon).", "r²SCAN single point with band energies, 2 runs (16 atoms, 20 k-points): 36 s (bands at 27 k-points) and 36 s (bands at 21 k-points) on 4 vCPUs (Intel Xeon).", "r²SCAN+SOC single point with band energies (16 atoms, 20 k-points, with a search for the band edges over many further k-points): 26 s on 16 vCPUs (Intel Xeon).", "Together these used 27 vCPU-minutes.", "Of these, the runs added for a study of the band edges with spin–orbit coupling (methods run: r²SCAN, r²SCAN+SOC) used 18 vCPU-minutes.", "A calculation may also rest on runs that weren't added for it."]}}